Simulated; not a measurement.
{"film": "amorphous In–Ga–Zn oxide (In:Ga:Zn = 4:2:3)", "defect": "one added H", "series": "Added H atoms in amorphous In–Ga–Zn oxide (In:Ga:Zn = 4:2:3), from site to site", "method": "Plane-wave PAW DFT in our DFT code, at the one k-point (¼, ¼, ¼) and at the film's own fixed lattice. r²SCAN found the structures, with the middle of a smooth cutoff at 330 eV in the searches and then at 540 eV. HSE06, DD-PBE0 and HISS are single points at those structures, at 510 eV. DD-PBE0 has 1/ε∞ = 0.267 of exact exchange, by the film's calculated ε∞, and HISS is a double range-separated hybrid. An even number of electrons was relaxed without spin, and then tested for a lower magnetic state in r²SCAN, but in the hybrids only at saddles with a narrow gap. \"HSE06, relaxed\" is no single point, but has each structure converged again in HSE06. At each charge DFT relaxed starting structures about the site, and for a full shell that stayed there a learned potential proposed more. The lowest form at the site was taken, which needn't be the lowest in the cell. Where hops were searched, it then settled, step by step, into any lower minimum that it reaches with its electrons kept, either over less than 0.2 eV or, if that minimum is no hop away, by a way no higher than its lowest hop. Values are for the settled form unless they say otherwise. H was searched throughout one sphere, of radius 3.5 Å about an O, so its forms lie at different places. At +1 it's a hydroxyl. At −1 it was searched as H⁻ on metal, and separately as a hydroxyl beside two electrons that metals trap within 4.2 Å of the H, and a level takes the lower of those in each method unless it says otherwise. That second search mostly began by drawing two metals together as the O between them made way. It had no learned potential, hops or settling, so how fast its form arises is unknown, and charge 0 wasn't started from it. A formation energy has the Fermi level at the conduction edge, counts O from ½O₂ and H from ½H₂ at rest, and has Kumagai and Oba's correction for a charge's images. A level (q/q′) is the Fermi level at which those charges tie. Levels are counted from the same method's conduction edge in the perfect cell, with its atoms at rest, so a negative one is in the gap and a positive one in the band. That edge is at Γ, from a 2×2×2 mesh. Electrons that spread over more than a quarter of the atoms are the band's, and give no value. Atoms' shares and charges, lengths and harmonic wavenumbers are r²SCAN's. A free energy adds the ideal gas and three modes for each atom that comes or goes, and no other change in the film's vibrations or edges. To see whether the glass itself had relaxed, each full shell's form was undone, with any missing O put back in the best of up to 25 holes. A form one hop away wasn't, and may include such a gain. It's the end of one of the lowest few hops, and others may end lower. In, Ga and Zn count as bonded to O within 2.65, 2.35 and 2.5 Å, and to H within 2.45, 2.2 and 2.25. A bond to O is broken or made if it passes that by 0.15 Å on both sides. Coordinates are in Å from the O, the vacant site, the H or the middle of two H.", "film's_making": "The film is modelled by 6 cubic, periodic and stoichiometric cells of 168 atoms, with no surface and no hydrogen of their own. A learned potential cooled each from a melt, at 10 K/ps from 1,900 to 700 K, at no pressure. 2 more of this film's cells were dropped for beginning to crystallise. r²SCAN relaxed the cells to zero pressure, though a cube keeps a shear stress of about 1 GPa, and aged them: it put a vacancy (neutral, and +2) or a proton at each O, or a hydride beside each metal atom, relaxed, undid that and relaxed again, and kept any form that was over 0.04 eV lower with no O–O or metal–metal bond. A wider search can still find lower ones. A sputtered or ALD film isn't made so, and its structure may differ.", "known_errors": "At 34 sites r²SCAN's search was repeated with twice the effort and another seed. Of their 60 forms, 49 kept their energy within 0.05 eV. Seven came out lower, by up to 0.4 eV (about 30% of r²SCAN's gap), and four higher, by up to 0.75. Forms in five compositions were relaxed again in cells eight times as large, in r²SCAN at the lower cutoff and with no new search. Some bare vacancies then gave their electrons to the band, and fell by 0.4 to 1.5 eV (30% of r²SCAN's gap or more), so the small cell can hold forms that a film wouldn't. They were all three neutral ones whose filled level lay within 0.3 eV of the conduction edge, three of 13 from there to 0.7, and seven of nine at +1 within 0.6, but none of 13 deeper forms. With electrons kept at the defect, 39 levels moved by 0.05 eV (root mean square; 4% of that gap), and 81 formation energies by 0.06, but 20 others, in which more than five atoms move over 0.5 Å, by 0.18 (15%). At the same structures, 16 r²SCAN levels differed in VASP by 0.04 eV, and 40 formation energies by 0.07 (root mean squares; 3 and 5% of the gap). From each method's conduction edge, 29 levels lay on average 0.57 eV higher in r²SCAN than in the RPA with G₀W₀'s edge, and 0.40 higher in HSE06 (19 and 14% of G₀W₀'s gap). DD-PBE0's and HISS's differed from the RPA's by 2 and 5% of it (root mean squares), though their gaps are 17% wider. Those tests were made before the hydroxyl was searched at −1. With about twice the starts its energy stayed within 0.05 eV at 17 of 24 sites, fell at six, by up to 0.3 eV (about 25% of r²SCAN's gap), and rose at one, by 0.4. A site then also starts from the whole cell's other minima, which lowered about one in eight, by a median of 0.3 eV and up to 1.2. Others may be missed by as much. In cells eight times as large, 20 forms with two electrons trapped beside one H were relaxed again too. Five of the nine whose filled level lay over r²SCAN's conduction edge or within 0.3 eV of it gave them to the band, but none of 11 deeper ones. With their electrons kept, their levels moved by 0.05 eV (root mean square; 3% of r²SCAN's gap). With the hydroxyl, 13 r²SCAN levels differed in VASP by 0.02 eV (2% of the gap), and 11 lay on average 0.57 eV over the RPA's, HSE06's 0.36 over, DD-PBE0's 0.04 under and HISS's 0.06 over (19, 12, 1 and 2% of G₀W₀'s gap). The correction for images puts its whole charge at the H, which by a model of two point charges lowers its level by about 0.02 eV.", "lab_check": "We found no measured thermodynamic level or formation energy of this defect in an amorphous film, so those and their trends with composition are unchecked. r²SCAN and HSE06 make H a shallow donor in crystalline ZnO, In₂O₃ and β-Ga₂O₃, as H or muonium is observed to be, while DD-PBE0 and HISS put its (+1/−1) level 0.3 eV under β-Ga₂O₃'s conduction edge. In dense amorphous InGaZnO₄ each method makes the lowest H⁺ stabler than the lowest H⁻ up to the conduction edge, in all eight cells, and in HSE06 no neutral atom was stable at any of 58 sites, as measured carriers and muons imply. A hydroxyl beside two trapped electrons, which was searched after that check, is stabler than the cell's lowest H⁺ at the edge in one of them in DD-PBE0 and HISS, and in none in r²SCAN or HSE06. With no bar set, H⁻'s filled level there (at the 50 or so sites where it stood out from the valence band) was on average 27% shallower in HSE06 than a measured state that grows with H but may be OH's, and 3 to 6% deeper in HISS and DD-PBE0. Five of hydrogen's harmonic wavenumbers in crystalline ZnO and In₂O₃ were 5.3% from measured ones in r²SCAN (root mean square, with the stretches' anharmonicity taken out), which just misses our bar of 5%. HSE06's gap of amorphous InGaZnO₄ is 21% under measured ones, and DD-PBE0's and HISS's are 8 to 9% over.", "cell": {"atoms": "In32 Ga16 Zn24 O96", "side_Å": 12.83, "film's_density_g/cm³": 6.04}, "site": "cell 1, site 167, an O that was chosen at random, apart from its cell's others", "cell's_gap_eV": {"r²SCAN": 1.17, "HSE06": 2.24, "DD-PBE0": 3.1, "HISS": 3.19, "HSE06, relaxed": 2.29}, "calculated_static_permittivity_in_the_correction": 13.1, "charges": [{"charge": "+1", "starting_structures": "53, of which 12 went to another place or bonding", "hydrogen_is": "a hydroxyl", "hydrogen": [{"nearest_O_Å": 0.971, "next_O_Å": 2.55, "between_those_O_Å": 3.36, "nearest_O's_metals": "In at 2.22 Å (6 O), In at 2.29 Å (6 O), In at 2.36 Å (7 O)", "Bader_charge_e": 0.58}], "from_the_chosen_site_Å": 3.04, "film's_change": {"furthest_move": "Zn by 0.52 Å", "move_over_0.5_Å": "1 Zn", "bonds_made": "1 Zn–O"}, "atoms_within_3.5_Å_xyz": "H 0.00 0.00 0.00; O -0.94 0.25 -0.01; O 2.04 0.04 1.54; O 1.03 2.43 0.18; In -1.02 2.40 -0.56; Ga 1.17 1.62 1.81; In -2.10 -1.22 -1.33; O -0.12 -1.61 2.25; In -1.89 -0.11 2.12; O 2.40 -0.45 -1.68; O -0.01 1.76 -2.44; O -0.40 1.24 2.71; Ga -0.10 -2.99 1.03; O -1.15 -2.93 -0.43; O -0.76 -1.16 -2.90; Zn 1.14 -1.27 -2.73; In 2.20 1.62 -1.73; O -3.25 -1.00 0.48; Ga 1.61 -1.17 2.86", "H's_wavenumbers_cm⁻¹": [3669, 871, 707], "formation_energy_eV": {"r²SCAN": -0.87, "HSE06": -0.69, "DD-PBE0": -0.33, "HISS": -0.36, "HSE06, relaxed": -0.66}, "of_which_the_images'_correction_in_r²SCAN_eV": 0.1, "to_add_for_a_free_energy_eV": {"for its H, against 0.05 bar of H₂": {"100 °C": 0.44}}}, {"charge": "0", "searched_without": "any start from the hydroxyl beside trapped electrons, which with one electron may be a form too, and the lowest", "starting_structures": "2, of which 1 gave electrons to the conduction band", "hydrogen_is": "H on metal", "hydrogen": [{"nearest_O_Å": 1.857, "its_metals": "In at 2.01 Å (5 O), In at 2.18 Å (5 O)", "Bader_charge_e": -0.12}], "from_the_chosen_site_Å": 2.08, "film's_change": {"furthest_move": "O by 0.16 Å"}, "formation_energy_eV": {"r²SCAN": 2.53, "HSE06": 2.69, "DD-PBE0": 2.7, "HISS": 2.83, "HSE06, relaxed": 2.68}}, {"charge": "−1", "searched_as": "H⁻ on metal", "starting_structures": "45, of which 7 went to another place or bonding and 14 gave electrons to the conduction band", "hydrogen_is": "H on metal", "hydrogen": [{"nearest_O_Å": 2.241, "its_metals": "In at 1.82 Å (5 O), In at 2.03 Å (5 O), Ga at 2.15 Å (4 O)", "Bader_charge_e": -0.47}], "from_the_chosen_site_Å": 2.13, "film's_change": {"furthest_move": "O by 0.60 Å", "move_over_0.5_Å": "3 O"}, "atoms_within_3.5_Å_xyz": "H 0.00 0.00 0.00; In -1.51 1.01 -0.04; In 1.67 1.16 0.07; Ga 0.81 -1.58 -1.21; O -0.72 -2.10 -0.29; O 2.15 -0.86 -0.12; O 0.17 2.11 -1.13; O -1.62 -0.16 2.03; O 0.51 1.77 1.88; In -0.44 -1.93 1.74; O -2.02 0.27 -1.95; O 0.56 -0.79 -2.86; O 1.24 -1.01 2.72", "H's_wavenumbers_cm⁻¹": [1541, 1167, 664], "highest_filled_Kohn–Sham_level_with_over_8%_on_H,_where_near_or_over_the_valence_edge_eV": {"r²SCAN": -0.84, "HSE06": -1.67, "DD-PBE0": -2.49, "HISS": -2.46, "HSE06, relaxed": -1.66}, "formation_energy_eV": {"r²SCAN": 1.92, "HSE06": 1.81, "DD-PBE0": 1.46, "HISS": 1.58, "HSE06, relaxed": 1.77}, "of_which_the_images'_correction_in_r²SCAN_eV": 0.11, "to_add_for_a_free_energy_eV": {"for its H, against 0.05 bar of H₂": {"100 °C": 0.33}}}, {"charge": "−1", "searched_as": "a hydroxyl beside two trapped electrons", "starting_structures": "97, of which 59 gave electrons to the conduction band, 17 went to another place or bonding and 2 trapped their charge elsewhere in the film", "hydrogen_is": "a hydroxyl", "hydrogen": [{"nearest_O_Å": 0.977, "next_O_Å": 1.99, "between_those_O_Å": 2.93, "nearest_O's_metals": "Ga at 1.97 Å (4 O), Zn at 1.97 Å (4 O), In at 2.33 Å (6 O)", "Bader_charge_e": 0.61}], "trapped_electrons": {"of_the_highest_filled_level": "Ga with 4 O has 17% (and gains 0.48 e), In with 4 O has 16% (and gains 0.53 e)", "closest_of_those_metals": "Ga–In at 2.91 Å, against 3.44 in the perfect film"}, "from_the_chosen_site_Å": 3.43, "film's_change": {"furthest_move": "O by 1.94 Å", "move_over_0.5_Å": "1 O and 1 Zn", "bonds_broken": "1 In–O and 1 Zn–O", "bonds_made": "2 Zn–O"}, "atoms_within_3.5_Å_xyz": "H 0.00 0.00 0.00; O -0.43 -0.67 -0.57; O 1.31 0.81 1.26; O -0.82 -0.86 2.05; Ga -0.91 -2.17 0.61; Zn 0.43 -0.61 -2.34; O -2.29 1.28 -0.17; Ga 0.90 -0.40 2.62; O 1.92 0.44 -2.11; Ga 0.48 2.42 1.56; In -2.58 -0.40 -1.43; O 0.84 -2.91 0.44; O 0.35 3.23 -0.06; In -2.57 0.77 1.94; O -1.07 2.09 2.49; O -1.32 -0.37 -3.14", "H's_wavenumbers_cm⁻¹": [3509, 1004, 696], "trapped_electrons'_Kohn–Sham_level_eV": {"r²SCAN": -0.08, "HSE06": -0.61, "DD-PBE0": -1.38, "HISS": -1.1, "HSE06, relaxed": -0.69}, "formation_energy_eV": {"r²SCAN": 1.55, "HSE06": 1.34, "DD-PBE0": 0.99, "HISS": 1.15, "HSE06, relaxed": 1.32}, "of_which_the_images'_correction_in_r²SCAN_eV": 0.1, "to_add_for_a_free_energy_eV": {"for its H, against 0.05 bar of H₂": {"100 °C": 0.44}}, "relaxed_at_+1,_in_r²SCAN_at_the_lower_cutoff": {"over_the_form_given_at_+1_eV": 1.0, "film's_furthest_atom_from_its_first_place_Å": 1.38}}], "level_(+1/−1)_from_the_conduction_edge_eV": {"r²SCAN": 1.21, "HSE06": 1.01, "DD-PBE0": 0.66, "HISS": 0.75, "HSE06, relaxed": 0.99}, "that_level_with_each_form_at_−1_eV": {"searched as H⁻ on metal": {"r²SCAN": 1.39, "HSE06": 1.25, "DD-PBE0": 0.89, "HISS": 0.97, "HSE06, relaxed": 1.21}, "searched as a hydroxyl beside two trapped electrons": {"r²SCAN": 1.21, "HSE06": 1.01, "DD-PBE0": 0.66, "HISS": 0.75, "HSE06, relaxed": 0.99}}, "stable_charge_at_the_conduction_edge,_before_any_hop": {"r²SCAN": "+1", "HSE06": "+1", "DD-PBE0": "+1", "HISS": "+1", "HSE06, relaxed": "+1"}, "those_methods_agree_on_it": true, "notes": ["In the second form at −1, in r²SCAN, the highest filled level lies over the conduction edge or within 0.3 eV of it, so in a larger cell the band may take its electrons.", "In the second form at −1, the film doesn't go back once the defect is undone, but in r²SCAN stays 0.20 eV over where it began."], "note_on_the_runs": "A run of rough relaxations has up to four, with the time of all and the steps of the longest.", "run_times": ["rough r²SCAN relaxations of a search, in our DFT code, 31 runs (168 to 169 atoms): 52 to 598 s each on 8 vCPUs (AMD EPYC).", "relaxations with a learned potential, and not DFT, 2 runs (169 atoms): 6 to 7 s each on one shared H100.", "r²SCAN relaxation and single point, in our DFT code, 5 runs (168 to 169 atoms): 182 to 343 s each on 8 vCPUs (AMD EPYC, Intel Xeon).", "single points in HSE06, DD-PBE0, HISS, with the search for lower states, in our DFT code, 4 runs (168 to 169 atoms): 43 to 90 s each on one H200.", "HSE06 relaxation and single point, in our DFT code, 4 runs (168 to 169 atoms): 23 to 51 s each on one H200.", "r²SCAN force constants by finite differences, in our DFT code, 3 runs (169 atoms): 251 to 590 s each on 8 vCPUs (AMD EPYC, Intel Xeon).", "the molecule H₂ in each method, in our DFT code (2 atoms): 179 s on 8 vCPUs (AMD EPYC).", "rough r²SCAN relaxations of a search, in our DFT code, 27 runs (168 to 169 atoms): 142 to 3,100 s each on 4 vCPUs (AMD EPYC, Intel Xeon).", "single points in HSE06, DD-PBE0, HISS, with the search for lower states, in our DFT code (169 atoms): 48 s on one H100.", "HSE06 relaxation and single point, in our DFT code (169 atoms): 26 s on one H100.", "r²SCAN relaxation and single point, in our DFT code (168 atoms): 16 s on one H200.", "single points in r²SCAN, HSE06, DD-PBE0, HISS, with the search for lower states, in our DFT code (168 atoms): 123 s on one H200.", "single points in HSE06, with the search for lower states, in our DFT code (168 atoms): 40 s on one H200."]}